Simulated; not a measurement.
{"formula": "Cu2AlCrO4", "space_group": "P-3m1", "property": "altermagnetism and spin splitting", "method": {"name": "r²SCAN+U (U = 1 eV on Cr)", "program": "dft", "known_error": "Its classing of a given order agreed with a second analysis for all 137 antiferromagnets in our tests, so it is as sure as the calculated order and structure."}, "notes": ["These values belong to the calculated collinear order, which may well not be the real one, and another order would have others.", "The remaining notes are on the crystal's structure and ground state.", "r²SCAN binds monovalent Cu in oxides too weakly against divalent Cu and the metal, by about 0.1 eV for each Cu atom in our test against measurement. So it makes Cu₂O unstable against CuO and Cu, though the real one is stable.", "In our tests on oxides, the gap in r²SCAN with a U missed measured ones by 0.5 eV on average, and was about as often too wide as too narrow.", "r²SCAN+U can choose the wrong magnetic order, or give one to a crystal that really has none."], "caution": "The crystal's structure or ground state is in some doubt; see the notes after the results.", "values": {"is_altermagnet": false, "largest_spin_moment_within_a_sphere_μB": 2.4}, "structure": {"cell": {"a": 2.9, "c": 11.388}, "sites": [["Cu", "2d", "1/3", "2/3", 0.2467], ["Al", "1a", 0, 0, 0], ["Cr", "1b", 0, 0, 0.5], ["O", "2d", "1/3", "2/3", 0.0833], ["O", "2d", "1/3", "2/3", 0.4082]], "relaxed_in": "r²SCAN+U (U = 1 eV on Cr)", "starting_structure": "a calculated one from the Open Quantum Materials Database"}, "ground_state": {"method": "r²SCAN+U", "program": "dft", "energy_above_hull_meV_per_atom": 9, "magnetic_order": "antiferromagnetic"}, "notes_on_the_results": {"notes": ["In the calculated order, spins are opposed in 2/3 of the Cr–Cr pairs at 2.90 Å. The real crystal's pattern can be another.", "It isn't an altermagnet, since a translation takes one spin's atoms to the other's, which makes the two spins' bands the same at every k-point. None of the orders that were searched is one.", "The remaining notes are on the crystal's structure and ground state.", "A non-collinear magnetic order, of which none was calculated, is likely to be lower.", "In its magnetic order, a distortion strains the crystal by up to 0.2% and shifts atoms by up to 0.02 Å, which is averaged out in the structure that is given."]}}